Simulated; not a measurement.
{"material": "amorphous SiO₂/largely crystalline HfO₂ with an oxide layer of 75% Ca and 25% Ra", "family": "dipole layers between amorphous silica and largely crystalline hafnia", "design": {"dopant": "Ca", "codopant": "Ra", "share": 25}, "added_cations_1e14_per_cm2": {"Ca": 5.44, "Ra": 1.81}, "method": "Learned potentials made this structure. NEP89 quenched the two films, and PET-MAD relaxed them, and then, with every mass set to 25 u, melted the middle of the stack at 5000 K, held it at 3200 K for 4.5 ps, cooled it to 1400 K in 9 ps and then to 100 K, and relaxed it. r²SCAN at 500 eV (PAW, Γ point, dipole correction) then relaxed it for up to 12 steps, towards 0.12 eV/Å. Atoms tagged 0 stayed where the potentials put them, and those tagged 2 moved as one body. The undoped stacks' and crystalline oxides' values were calculated beforehand in the DFT code, with the same PAW files. A threshold shift is the vacuum step of a blank, which is the same stack with a layer of HfO₂, less this stack's.", "check_against_measurements": "This method missed its check: for six elements, differences between mean shifts were 0.32 V off, where 0.25 was allowed and predicting no change gives 0.44. That supports a large change's direction, and not its size. The other quantities are unchecked. No measured shift was compared for Ca. No measured shift was compared for Ra.", "limits": "There is no silicon channel, gate metal or fixed charge, and the layer was put at the interface by hand. The potentials have no explicit long-range electrostatics. PET-MAD's energies favour large dipoles more than r²SCAN's do, so it probably exaggerates differences between layers. The slab's free faces can set its gap. The melt's height is fixed by an assumed volume for each oxide, which the added thickness mostly repeats.", "note": "This is one small glass. Its step scatters from glass to glass by 0.6 to 1.2 V, depending on the layer, so only the mean of many is a prediction. A state's shares are as the DFT code divides it among the atoms, and another division would give other shares.", "zero_of_the_shifts": "The blank only adds HfO₂ to HfO₂, which should shift nothing, yet its vacuum step lies 0.26 ± 0.05 V from that of the stack with no layer, for an unknown cause. So the zero of these shifts is unsure by about that much, and those from the blank were mostly more negative than the measured ones.", "threshold_shift_of_all_cells_V": {"mean": -1.107, "standard_error": 0.083, "cells": 127, "mean_from_the_stack_with_no_layer": -0.846}, "r2SCAN": {"vacuum_step_hafnia_less_silica_eV": -0.856, "slab_gap_eV": 4.421, "highest_filled_state_shares": {"Si": 0.01, "O": 0.95, "Hf": 0.03, "Ca": 0.02, "Ra": 0.0}, "lowest_empty_state_shares": {"Si": 0.0, "O": 0.4, "Hf": 0.6, "Ca": 0.0, "Ra": 0.0}, "threshold_shift_V": -0.985, "largest_force_left_eV_per_angstrom": 0.776, "dopants": {"Ca": {"effective_coordination_number": 4.61, "oxygen_bond_angstrom": 2.316, "share_of_its_oxygens_on_Si": 0.67, "share_of_its_oxygens_on_Hf": 0.38}, "Ra": {"effective_coordination_number": 6.41, "oxygen_bond_angstrom": 2.764, "share_of_its_oxygens_on_Si": 0.27, "share_of_its_oxygens_on_Hf": 0.87}}, "Si_O_Si_bridges": 42, "oxygens_on_one_Si": 12, "O_O_bonds": 0}, "structure_from_the_learned_potentials": {"cell_angstrom": [10.5, 10.5, 29.0], "elements": "Si O O O O Si Si O O O Si O Si O O Si Si O Si Si O O O O O O O Si O O Si O O O O O O O Si O Si Si O O Si O Si O O O O Si O O O O Si O O O Si O O Si O O Si O O Si Si Si O O O O Hf O O Hf Hf O O O O O Hf O O O O O Hf O O O Hf O O O O O O Hf O O Hf Hf Hf O O O O O Hf O O Hf Hf Hf O O Hf O O Hf O O O O Hf Hf O O Hf O Hf O Hf Hf O Hf Hf O Ca Ca O O O Ra Ca O Ca O Ca O O O Ra Ca", "tags": "1111101001001000110101010100110100111100100110101001001000011110010110111121112112111211121211222122111121221212211111122222212121221122221222221111111111111111", "positions_angstrom": [[6.34, 4.334, 14.43], [7.102, 0.922, 13.375], [3.734, 1.958, 9.792], [1.124, 0.235, 12.681], [7.544, 4.056, 10.225], [1.683, 9.349, 5.965], [9.785, 7.531, 10.328], [3.358, 4.165, 8.561], [4.925, 0.256, 5.722], [9.192, 8.955, 10.601], [9.61, 0.079, 6.149], [5.833, 0.377, 8.189], [5.754, 7.31, 13.347], [0.012, 7.313, 8.841], [5.95, 8.423, 5.393], [5.747, 9.278, 8.459], [8.51, 2.74, 9.964], [2.541, 8.654, 11.994], [7.364, 8.308, 6.237], [3.916, 1.99, 11.392], [2.105, 6.207, 7.808], [7.371, 3.594, 13.249], [8.967, 1.576, 5.971], [2.889, 2.991, 12.052], [4.511, 8.769, 7.514], [5.508, 8.699, 9.968], [7.072, 8.589, 7.82], [4.584, 9.181, 5.92], [6.947, 8.348, 13.416], [0.075, 0.26, 15.327], [1.116, 0.447, 8.27], [1.81, 7.812, 14.517], [8.209, 4.13, 6.661], [3.106, 8.949, 5.242], [9.635, 6.404, 14.786], [2.627, 6.167, 12.631], [7.881, 1.75, 11.147], [5.445, 2.312, 11.767], [8.014, 2.541, 6.893], [8.266, 6.064, 8.562], [2.138, 10.149, 11.47], [0.682, 6.831, 7.436], [0.907, 7.991, 6.358], [4.307, 7.775, 13.997], [6.898, 2.18, 12.429], [1.533, 2.036, 8.255], [1.299, 0.625, 14.323], [8.243, 2.182, 8.465], [1.656, 5.1, 10.302], [2.145, 10.183, 7.277], [6.48, 2.259, 6.485], [2.799, 7.674, 13.284], [10.131, 0.107, 7.707], [10.202, 5.732, 6.78], [3.541, 0.426, 11.712], [7.892, 6.78, 6.068], [8.597, 5.654, 7.012], [3.987, 2.076, 7.295], [8.492, 9.428, 5.83], [0.358, 7.024, 11.478], [1.299, 5.727, 11.75], [6.051, 6.074, 9.639], [10.009, 3.022, 10.269], [5.31, 1.259, 6.926], [0.48, 10.253, 5.271], [2.666, 0.402, 15.156], [3.064, 2.584, 8.493], [1.477, 10.435, 9.945], [8.516, 6.449, 10.909], [2.675, 5.5, 9.128], [5.052, 7.122, 10.298], [7.558, 5.609, 9.883], [10.13, 8.184, 19.171], [5.115, 0.329, 17.918], [1.736, 9.302, 21.944], [1.638, 8.622, 17.152], [10.496, 9.64, 17.81], [8.58, 0.047, 18.041], [8.735, 9.302, 21.943], [1.597, 2.243, 16.446], [5.435, 6.623, 19.586], [3.487, 8.976, 23.757], [3.362, 0.144, 20.13], [5.284, 5.53, 17.862], [0.031, 0.157, 20.012], [1.732, 1.33, 21.743], [10.347, 4.245, 18.28], [3.486, 2.688, 19.845], [8.665, 5.613, 17.927], [5.236, 4.051, 21.943], [10.375, 2.683, 19.798], [8.736, 4.054, 21.946], [7.003, 4.358, 17.946], [6.428, 8.94, 16.443], [3.485, 1.284, 23.697], [10.484, 6.536, 23.708], [3.487, 10.415, 22.226], [10.316, 3.058, 16.616], [6.986, 6.534, 23.702], [1.737, 4.054, 21.942], [10.354, 5.39, 20.074], [6.897, 0.421, 20.041], [4.779, 8.268, 18.701], [6.531, 9.43, 18.278], [10.488, 3.724, 23.756], [7.182, 7.876, 19.465], [5.235, 7.83, 23.333], [10.485, 10.417, 22.228], [4.977, 1.33, 19.621], [6.984, 3.725, 23.758], [7.061, 4.147, 15.883], [10.485, 8.978, 23.756], [8.733, 1.331, 21.746], [1.44, 0.774, 17.872], [3.738, 4.061, 18.312], [3.678, 5.49, 19.917], [1.736, 3.367, 18.372], [8.827, 1.349, 19.634], [8.88, 6.743, 19.632], [8.735, 7.831, 23.334], [8.737, 6.582, 21.749], [3.487, 6.534, 23.705], [5.235, 2.579, 23.332], [5.233, 1.33, 21.747], [10.485, 1.284, 23.699], [1.656, 1.691, 19.693], [6.984, 8.976, 23.757], [0.914, 5.754, 17.32], [5.233, 6.578, 21.749], [1.244, 2.297, 14.317], [8.736, 2.579, 23.332], [1.735, 7.832, 23.337], [0.555, 4.66, 12.671], [7.02, 5.301, 19.998], [10.486, 5.169, 22.234], [5.237, 9.301, 21.941], [3.486, 5.168, 22.232], [6.986, 1.283, 23.704], [0.522, 7.159, 15.972], [6.986, 5.166, 22.231], [1.734, 6.582, 21.752], [1.736, 2.579, 23.329], [6.987, 10.417, 22.23], [3.485, 3.725, 23.757], [9.012, 5.458, 12.992], [7.829, 7.526, 15.499], [9.564, 8.421, 16.538], [8.277, 2.901, 18.436], [5.51, 3.011, 18.453], [2.221, 7.802, 19.534], [2.842, 4.029, 14.025], [3.614, 6.674, 9.78], [3.828, 9.44, 16.392], [3.168, 3.488, 16.398], [7.567, 9.786, 11.785], [6.459, 5.976, 14.079], [5.275, 6.928, 11.863], [4.93, 3.76, 14.212], [8.206, 1.402, 15.688], [0.721, 2.546, 11.95]]}, "structure_after_r2SCAN": {"cell_angstrom": [10.5, 10.5, 29.0], "elements": "Si O O O O Si Si O O O Si O Si O O Si Si O Si Si O O O O O O O Si O O Si O O O O O O O Si O Si Si O O Si O Si O O O O Si O O O O Si O O O Si O O Si O O Si O O Si Si Si O O O O Hf O O Hf Hf O O O O O Hf O O O O O Hf O O O Hf O O O O O O Hf O O Hf Hf Hf O O O O O Hf O O Hf Hf Hf O O Hf O O Hf O O O O Hf Hf O O Hf O Hf O Hf Hf O Hf Hf O Ca Ca O O O Ra Ca O Ca O Ca O O O Ra Ca", "tags": "1111101001001000110101010100110100111100100110101001001000011110010110111121112112111211121211222122111121221212211111122222212121221122221222221111111111111111", "positions_angstrom": [[5.864, 4.21, 14.325], [7.095, 0.819, 13.26], [3.667, 1.832, 9.758], [0.566, 0.174, 12.496], [7.004, 4.101, 9.919], [1.683, 9.349, 5.965], [9.625, 7.391, 10.268], [3.358, 4.165, 8.561], [4.925, 0.256, 5.722], [9.211, 8.859, 10.616], [9.61, 0.079, 6.149], [5.833, 0.377, 8.189], [5.395, 7.248, 13.268], [0.012, 7.313, 8.841], [5.95, 8.423, 5.393], [5.747, 9.278, 8.459], [8.162, 2.914, 9.932], [2.014, 8.559, 11.909], [7.364, 8.308, 6.237], [3.663, 1.82, 11.371], [2.105, 6.207, 7.808], [6.979, 3.525, 13.185], [8.967, 1.576, 5.971], [2.644, 2.893, 11.917], [4.511, 8.769, 7.514], [5.388, 8.786, 9.963], [7.072, 8.589, 7.82], [4.584, 9.181, 5.92], [6.656, 8.154, 13.519], [-0.391, 0.386, 15.28], [1.116, 0.447, 8.27], [1.448, 7.396, 14.372], [8.209, 4.13, 6.661], [3.106, 8.949, 5.242], [9.11, 6.087, 14.59], [2.524, 6.098, 12.416], [7.622, 1.835, 11.031], [5.178, 2.011, 11.834], [8.014, 2.541, 6.893], [8.266, 6.064, 8.562], [1.728, 10.078, 11.439], [0.682, 6.831, 7.436], [0.907, 7.991, 6.358], [3.948, 7.859, 13.752], [6.678, 2.058, 12.359], [1.533, 2.036, 8.255], [0.849, 0.479, 14.169], [8.243, 2.182, 8.465], [1.583, 4.98, 10.196], [2.145, 10.183, 7.277], [6.48, 2.259, 6.485], [2.445, 7.574, 13.143], [10.131, 0.107, 7.707], [10.202, 5.732, 6.78], [3.137, 0.311, 11.717], [7.892, 6.78, 6.068], [8.597, 5.654, 7.012], [3.987, 2.076, 7.295], [8.492, 9.428, 5.83], [0.048, 6.67, 11.424], [1.183, 5.53, 11.662], [5.877, 6.307, 9.305], [9.468, 3.583, 10.545], [5.31, 1.259, 6.926], [0.48, 10.253, 5.271], [2.192, -0.23, 14.639], [3.064, 2.584, 8.493], [1.247, 10.446, 9.882], [8.165, 6.47, 10.86], [2.675, 5.5, 9.128], [4.924, 7.219, 10.204], [7.282, 5.674, 9.734], [9.182, 8.214, 18.656], [4.424, 0.282, 17.67], [0.88, 9.349, 21.741], [0.92, 8.576, 16.852], [9.749, 9.628, 17.195], [7.821, 0.006, 17.82], [7.878, 9.349, 21.739], [0.654, 2.328, 16.275], [4.548, 6.64, 19.386], [2.63, 9.023, 23.553], [2.527, 0.153, 19.901], [4.444, 5.517, 17.672], [-0.783, 0.178, 19.895], [0.875, 1.377, 21.539], [9.501, 4.288, 18.144], [2.648, 2.663, 19.607], [7.821, 5.688, 17.729], [4.379, 4.098, 21.739], [9.537, 2.69, 19.595], [7.88, 4.101, 21.743], [6.165, 4.356, 17.862], [5.822, 8.632, 16.37], [2.628, 1.33, 23.494], [9.628, 6.582, 23.504], [2.63, 10.462, 22.023], [9.43, 3.152, 16.385], [6.129, 6.581, 23.499], [0.88, 4.101, 21.738], [9.49, 5.459, 19.873], [6.082, 0.423, 19.847], [3.94, 8.258, 18.464], [5.806, 9.378, 18.101], [9.632, 3.771, 23.552], [6.3, 7.894, 19.409], [4.379, 7.877, 23.129], [9.628, 10.464, 22.024], [4.155, 1.294, 19.38], [6.128, 3.771, 23.554], [6.515, 4.213, 15.815], [9.628, 9.025, 23.552], [7.877, 1.377, 21.542], [0.593, 0.807, 17.644], [2.884, 4.078, 18.144], [2.812, 5.513, 19.729], [0.866, 3.376, 18.181], [8.036, 1.292, 19.44], [8.04, 6.83, 19.413], [7.878, 7.877, 23.13], [7.88, 6.628, 21.545], [2.63, 6.581, 23.501], [4.378, 2.626, 23.129], [4.376, 1.376, 21.543], [9.628, 1.331, 23.496], [0.814, 1.677, 19.489], [6.127, 9.022, 23.554], [0.157, 5.734, 17.199], [4.377, 6.624, 21.546], [0.952, 2.141, 14.163], [7.879, 2.626, 23.128], [0.878, 7.878, 23.133], [0.558, 4.485, 12.695], [6.159, 5.308, 19.794], [9.629, 5.216, 22.03], [4.38, 9.348, 21.737], [2.63, 5.215, 22.028], [6.13, 1.33, 23.5], [-0.038, 6.996, 15.691], [6.13, 5.213, 22.027], [0.878, 6.628, 21.548], [0.879, 2.626, 23.125], [6.13, 10.464, 22.026], [2.629, 3.772, 23.553], [8.879, 5.113, 12.7], [7.254, 7.042, 15.579], [8.991, 8.396, 15.883], [7.438, 2.898, 18.303], [4.665, 2.998, 18.252], [1.281, 7.887, 19.343], [2.54, 3.863, 13.967], [3.455, 6.743, 9.818], [3.225, 9.156, 16.231], [2.337, 3.511, 16.233], [7.819, 9.503, 12.195], [5.717, 5.817, 14.008], [5.221, 6.863, 11.716], [4.599, 3.298, 14.246], [7.222, 1.498, 15.728], [0.474, 2.47, 11.734]]}, "run_times": ["melt and quench of 2 cells with the learned potential PET-MAD, 64 runs (160 atoms): 3,443 to 6,582 s each on 4 vCPUs (AMD EPYC, Intel Xeon).", "r²SCAN relaxation, 127 runs (160 atoms): 231 to 2,718 s each on 16 vCPUs (AMD EPYC, Intel Xeon).", "HSE06 single point, 4 runs (160 atoms): 812 to 946 s each on 16 vCPUs (Intel Xeon)."]}